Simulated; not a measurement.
{"property": "how strain changes a hop's barrier", "host": "rock-salt ZrN", "formula": "ZrN", "defect": "Ag on a site of Zr paired with a vacancy of Zr", "symbol": "Ag_Zr–v_Zr", "method": "Plane-wave PAW DFT, in a supercell of 128 sites with 4×4×4 k-points, Methfessel–Paxton smearing of 0.2 eV and the defect's own symmetry, at 0 K and without vibrations, dispersion or spin–orbit coupling. The starts are the lowest form and the highest saddle of the lowest path for long-range travel that a search with elastic bands had found in r²SCAN, without strain and with an older build. That path keeps the vacancy within 4.6 Å of the guest. PBEsol relaxed the atoms to 0.005 eV/Å without strain, and to 0.01 at each strain of the series. The saddle, to twice those forces, came from a minimum-mode search on 2×2×2 k-points that tested its curvature and order once but not its ends, and was mostly followed by relaxations across that mode and our own Newton steps along it. r²SCAN and RPBE each moved the atoms again, without strain. Each method has its own lattice and elastic constants, and its cutoff's middle is 510 eV in PBEsol, 570 eV in r²SCAN and 510 eV in RPBE. Each relaxed cell was searched for lower electronic states of that symmetry. A strained one starts from the unstrained structure and magnetic order, so another form may come lower under strain. Dipoles come from the stress less the perfect supercell's, averaged over the defect's own symmetry.", "known_error": "This kind missed its check against measurements. The main methods missed five measured migration volumes, all small and four of them in metals, by 93% of their mean size on average, and one in its sign. PBEsol came within 15% on average of ten activation volumes of diffusion in Cu, Ag, Au and Al, but those are mostly the vacancy's formation. Five interstitials' anisotropies at rest in bcc metals came within 4% on average, though four were measured only as one range. No compound or saddle's anisotropy was checked. The k-mesh suits the barrier and the migration volume, in which its error mostly cancels, but is coarse for each state's own relaxation volume and dipole. ", "definitions": "Strain and stress are positive in tension. The conventional cell's a lies along x and its b in the plane of x and y, and tensors are listed as xx, yy, zz, yz, xz and xy. The elastic dipole is minus the formation energy's slope in the strain, with the atoms' chemical potentials fixed. The relaxation volume is that energy's slope in the pressure, where 1 Å³ is 6.24 meV/GPa. It's the crystal's change of volume at a fixed number of sites. An atom's listed neighbours are only its nearest, and may leave out bonds that are over about a tenth longer. So these volumes and the series leave out the new site that a vacancy's atom may take elsewhere, which its formation volume and enthalpy would include. The barrier is the saddle's energy over the lowest form's, which needn't lie beside it, and leaves out the defect's formation. The migration dipole is the saddle's less the mean over the lowest form's orientations, and a positive migration volume means that pressure raises the barrier. Under biaxial strain the crystal is a film on the named plane with a free face, and under uniaxial stress a bar along the named direction with free sides, both by linear elasticity. Slopes are for the printed orientation under each equivalent plane or direction. The series takes at each sign the one that lowers the energy most, as if the defect could turn, and does so for the form and the saddle separately, so it gives the easiest copy of this hop, which needn't be enough for long-range travel. The barrier's slopes hold only while a strain splits the lowest form's orientations by less than kT.", "notes": ["Another form lay within 0.15 eV of the lowest, and could fall below it under strain.", "At a biaxial strain of -2% in PBEsol, the saddle may have changed its form, as an atom moved 0.36 Å.", "At a biaxial strain of -1% in PBEsol, the saddle may have changed its form, as an atom moved 0.38 Å and its energy is 16 meV higher than the stresses account for.", "At a uniaxial strain of -1% in PBEsol, the saddle may have changed its form, as an atom moved 0.41 Å."], "host_crystal": {"space_group": "Fm-3m", "a_b_c_Å": {"PBEsol": [4.552, 4.552, 4.552], "r²SCAN": [4.586, 4.586, 4.586], "RPBE": [4.619, 4.619, 4.619]}, "volume_per_atom_Å3": {"PBEsol": 11.79, "r²SCAN": 12.06, "RPBE": 12.32}, "bulk_modulus_GPa": {"PBEsol": 269, "r²SCAN": 262, "RPBE": 237}, "elastic_constants_in_PBEsol_GPa": {"C11": 582, "C12": 112, "C44": 124}}, "lowest_form": {"structure_in_PBEsol": {"point_group_within_0.04_Å": "4mm", "in_words": "One Ag has 1 N at 2.25 Å and 4 N at 2.42 Å, and lies 0.15 Å from a site of Zr, which in the perfect crystal has 6 neighbours at a mean 2.28 Å. A site of Zr, which in the perfect crystal has 6 neighbours at a mean 2.28 Å, is empty, with 1 N at 2.15 Å and 5 N at 2.34 to 2.37 Å from its middle.", "nearest_atoms_Å": ["Ag 0.00 0.00 -2.20", "N 0.00 0.00 0.05", "N 0.00 0.00 4.54", "N -2.37 0.00 2.19", "N 0.00 2.37 2.19", "N 0.00 -2.37 2.19", "N 2.37 0.00 2.19", "N 2.41 0.00 -2.36", "N 0.00 -2.41 -2.36", "N 0.00 2.41 -2.36", "N -2.41 0.00 -2.36"]}, "Bader_charges_and_volumes_in_PBEsol": "Ag +0.36 e and 14.6 Å³; the perfect host's N -1.87 e and 12.0 Å³; the perfect host's Zr +1.87 e and 11.6 Å³", "elastic_dipole_eV": {"PBEsol": [0.0, 0.0, -5.8, 0.0, 0.0, 0.0], "r²SCAN": [0.4, 0.4, -5.9, 0.0, 0.0, 0.0], "RPBE": [1.1, 1.1, -4.6, 0.0, 0.0, 0.0]}, "relaxation_volume_Å3": {"PBEsol": -1.2, "r²SCAN": -1.0, "RPBE": -0.5}}, "saddle": {"structure_in_PBEsol": {"point_group_within_0.04_Å": "1", "in_words": "One Ag has 3 N at 2.16 to 2.27 Å, and lies 0.46 Å from a site of Zr, which in the perfect crystal has 6 neighbours at a mean 2.28 Å. One Zr lies between the sites, with 3 N at 1.98 to 2.16 Å and 1 N at 2.32 Å. A site of Zr, which in the perfect crystal has 6 neighbours at a mean 2.28 Å, is empty, with 6 N at 2.19 to 2.52 Å from its middle. A site of Zr, which in the perfect crystal has 6 neighbours at a mean 2.28 Å, is empty, with 6 N at 2.26 to 2.52 Å from its middle. The host's other largest moves are N by 0.40 Å.", "nearest_atoms_Å": ["Ag -1.81 -0.92 1.05", "Zr 0.20 0.14 -0.38", "N 1.05 -0.97 1.02", "N 0.82 1.67 -1.60", "N -1.45 -0.66 -1.52", "N -3.94 -0.74 0.78", "N -1.38 1.50 0.64", "N -1.44 -0.75 3.24", "N -1.45 -3.15 0.80", "N 3.09 -0.74 -1.46", "N 3.13 1.52 0.80", "N 0.81 -3.07 -1.46", "N 0.80 -0.74 -3.81", "N 0.81 3.88 0.79", "N 0.81 1.51 3.15"]}, "Bader_charges_and_volumes_in_PBEsol": "Ag +0.28 e and 14.4 Å³; Zr +2.06 e and 12.6 Å³", "elastic_dipole_eV": {"PBEsol": [9.8, 8.4, 10.5, -9.5, 3.6, -1.4], "r²SCAN": [9.7, 8.4, 10.2, -9.5, 4.0, -1.2], "RPBE": [10.8, 9.1, 10.8, -8.9, 3.5, -1.2]}, "relaxation_volume_Å3": {"PBEsol": 5.7, "r²SCAN": 5.8, "RPBE": 6.9}}, "hop": {"largest_moves_between_its_ends": "Zr by (0.0, 2.2, 2.2) Å", "barrier_eV": {"PBEsol": 3.4, "r²SCAN": 3.33, "RPBE": 3.1}, "migration_dipole_eV": {"PBEsol": [11.7, 10.3, 12.4, -9.5, 3.6, -1.4], "r²SCAN": [11.4, 10.0, 11.9, -9.5, 4.0, -1.2], "RPBE": [11.6, 9.9, 11.6, -8.9, 3.5, -1.2]}, "migration_volume_Å3": {"PBEsol": 6.8, "r²SCAN": 6.8, "RPBE": 7.4}, "slopes_of_the_barrier": {"meV_per_%_of_biaxial_strain": {"(0 0 1)": {"PBEsol": -172, "r²SCAN": -164, "RPBE": -164}, "(0 1 0)": {"PBEsol": -202, "r²SCAN": -191, "RPBE": -188}, "(1 0 0)": {"PBEsol": -182, "r²SCAN": -171, "RPBE": -164}}, "meV_per_%_of_strain_under_uniaxial_stress": {"[1 0 0]": {"PBEsol": -80, "r²SCAN": -76, "RPBE": -77}, "[0 1 0]": {"PBEsol": -64, "r²SCAN": -59, "RPBE": -58}, "[0 0 1]": {"PBEsol": -89, "r²SCAN": -82, "RPBE": -77}}}, "classical_rates_with_an_assumed_prefactor_of_1e13_per_s": {"at_400_°C": {"log10_of_hops_per_s": {"PBEsol": -12.5, "r²SCAN": -11.9, "RPBE": -10.2}, "factor_at_1_GPa_of_pressure": {"PBEsol": 0.48, "r²SCAN": 0.48, "RPBE": 0.45}, "range_of_the_methods_in_decades": 2.3}}}, "agreement_of_the_methods": "Each of the defect's volumes and slopes has 3 methods. Of the 9 that aren't close to zero, they agree on every sign, and their range is a median 10% of the largest size.", "series_in_PBEsol": {"hydrostatic_pressure": {"volume_change_%": [-1.5, 0.0, 1.5], "pressure_GPa": [4.17, 0.0, -3.89], "lowest_form": {"mean_distance_from_Ag_to_its_5_nearest_N_Å": [2.371, 2.384, 2.398], "mean_distance_from_an_empty_site_of_Zr_to_its_neighbours_Å": [2.306, 2.325, 2.344]}, "saddle": {"mean_distance_from_Ag_to_its_3_nearest_N_Å": [2.206, 2.219, 2.234], "mean_distance_from_an_empty_site_of_Zr_to_its_neighbours_less_any_that_has_left_its_site_Å": [2.34, 2.356, 2.372]}, "barrier_eV": [3.578, 3.404, 3.233]}, "biaxial_strain_on_(0 0 1)_unless_another_is_named": {"strain_%": [-2.0, -1.0, 0.0, 1.0, 2.0], "stress_GPa": [-14.84, -6.95, 0.0, 6.1, 11.43], "volume_change_per_unit_strain": 1.61, "lowest_form": {"plane": ["(0 1 0)", "(0 1 0)", null, "(0 0 1)", "(0 0 1)"], "mean_distance_from_Ag_to_its_5_nearest_N_Å": [2.369, 2.377, 2.384, 2.414, 2.445], "mean_distance_from_an_empty_site_of_Zr_to_its_neighbours_Å": [2.289, 2.307, 2.325, 2.35, 2.375]}, "saddle": {"plane": ["(0 0 1)", "(0 0 1)", null, "(0 1 0)", "(0 1 0)"], "mean_distance_from_Ag_to_its_3_nearest_N_Å": [2.201, 2.209, 2.219, 2.232, 2.25], "mean_distance_from_an_empty_site_of_Zr_to_its_neighbours_less_any_that_has_left_its_site_Å": [2.322, 2.338, 2.356, 2.372, 2.389]}, "barrier_eV": [3.755, 3.608, 3.404, 3.238, 3.047]}, "uniaxial_stress_along_[1 0 0]_unless_another_is_named": {"strain_%": [-1.0, 0.0, 1.0], "stress_GPa": [-5.77, 0.0, 5.15], "volume_change_per_unit_strain": 0.68, "lowest_form": {"direction": ["[0 0 1]", null, "[1 0 0]"], "mean_distance_from_Ag_to_its_5_nearest_N_Å": [2.39, 2.384, 2.396], "mean_distance_from_an_empty_site_of_Zr_to_its_neighbours_Å": [2.321, 2.325, 2.336]}, "saddle": {"direction": ["[0 1 0]", null, "[0 0 1]"], "mean_distance_from_Ag_to_its_3_nearest_N_Å": [2.216, 2.219, 2.223], "mean_distance_from_an_empty_site_of_Zr_to_its_neighbours_less_any_that_has_left_its_site_Å": [2.348, 2.356, 2.364]}, "barrier_eV": [3.527, 3.404, 3.324]}}, "run_times": ["PBEsol relaxation and search for lower states of the perfect supercell, in the DFT code (128 atoms): 78 s on 32 vCPUs (AMD EPYC).", "PBEsol relaxation and search for lower states, in the DFT code (127 atoms): 518 s on 32 vCPUs (AMD EPYC).", "PBEsol relaxations and searches for lower states under strain of the perfect supercell, in the DFT code, 6 runs (128 atoms): 150 to 630 s each on 32 vCPUs (AMD EPYC, Intel Xeon).", "PBEsol relaxations and searches for lower states under strain, in the DFT code, 3 runs (127 atoms): 999 to 1,806 s each on 32 vCPUs (AMD EPYC, Intel Xeon).", "PBEsol saddle search, in the DFT code (127 atoms): 373 s on 32 vCPUs (AMD EPYC).", "PBEsol saddle search and search for lower states, in the DFT code (127 atoms): 4,316 s on 32 vCPUs (Intel Xeon).", "PBEsol saddle searches and searches for lower states under strain, in the DFT code, 3 runs (127 atoms): 1,333 to 6,130 s each on 32 vCPUs (AMD EPYC, Intel Xeon).", "PBEsol saddle searches and searches for lower states under strain, in the DFT code, in which at least one calculation stopped for want of memory (127 atoms): 6,091 s on 32 vCPUs (Intel Xeon).", "r²SCAN relaxation and search for lower states of the perfect supercell, in the DFT code (128 atoms): 92 s on 32 vCPUs (AMD EPYC).", "r²SCAN relaxation and search for lower states, in the DFT code (127 atoms): 913 s on 32 vCPUs (Intel Xeon).", "r²SCAN saddle search and search for lower states, in the DFT code (127 atoms): 3,102 s on 32 vCPUs (AMD EPYC).", "RPBE relaxation and search for lower states of the perfect supercell, in the DFT code (128 atoms): 78 s on 32 vCPUs (Intel Xeon).", "RPBE relaxation and search for lower states, in the DFT code (127 atoms): 548 s on 32 vCPUs (AMD EPYC 9755).", "RPBE saddle search and search for lower states, in the DFT code (127 atoms): 806 s on 32 vCPUs (AMD EPYC)."]}